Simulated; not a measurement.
{"formula": "CrAsSe", "space_group": "P2_13", "property": "refractive index and optical absorption", "method": {"name": "r²SCAN by independent particles, moved to HSE06's gap, without excitons, local fields, phonons or spin–orbit coupling", "program": "dft", "known_error": "We have no test on magnets, and in our tests on 54 other crystals with direct gaps over 1.2 eV, it missed the refractive index measured below the gap by 3% on average."}, "notes": ["In a magnet one shift for all transitions is crude, and those within an ion's own shell, which colour many such crystals, are missing.", "HSE06 can open a false gap in a magnetic chalcogenide, pnictide or intermetallic compound of V, Cr, Fe, Co or Ni that is really a metal, or make a real gap far too wide: in one of our tests three times the measured one.", "The onsets share the error of HSE06's gap. In our tests on 44 magnetic insulators of 3d metals, HSE06 missed the measured gap, mostly an edge of absorption, by 0.7 eV on average, and was usually too wide.", "Coordinates of k are in the reciprocal axes of the conventional cell.", "The remaining notes are on the crystal's structure and ground state.", "r²SCAN can choose the wrong magnetic order, or give one to a crystal that really has none."], "caution": "Some of these results are doubtful; see the notes after them.", "values": {"refractive_index_at_long_wavelengths": 3.65, "electronic_permittivity": 13.3, "refractive_index_at_589_nm": 5.19, "abbe_number": null, "onset_of_direct_absorption_at_1_per_μm_eV": 1.88, "onset_above_band_gap_eV": 0.38, "onset_of_direct_absorption_at_10_per_μm_eV": 2.11, "direct_absorption_at_589_nm_per_μm": 8.8, "efficiency_of_an_ideal_solar_cell_0.5_μm_thick_by_direct_absorption_percent": 18.9}, "structure": {"cell": {"a": 6.126}, "sites": [["Cr", "4a", 0.0024, 0.0024, 0.0024], ["As", "4a", 0.6161, 0.6161, 0.6161], ["Se", "4a", 0.3875, 0.3875, 0.3875]], "relaxed_in": "r²SCAN", "starting_structure": "a calculated one from the Alexandria database"}, "ground_state": {"method": "r²SCAN", "program": "dft", "energy_above_hull_meV_per_atom": 39, "magnetic_order": "ferromagnetic"}, "notes_on_the_results": {"notes": ["Every transition is moved up by 0.41 eV, which makes the least direct gap 1.88 eV, as in HSE06. The band gap in HSE06 is 1.50 eV, and without phonons nothing is absorbed between the two.", "The transition across r²SCAN's least direct gap, at a point near k = (0.39, 0.01, 0.32), is weak: its Kane energy 2|p|²/m is 0.59 eV, as a mean over polarisations. The first transition at that point whose mean Kane energy is 1 eV or more lies 0.34 eV higher.", "Up to 9 eV, the mean ε₂, smoothed by 0.1 eV, has peaks of 20 at 3.3 eV and 15 at 4.7 eV.", "Light of 589 nm lies above the direct gap, so the index there is the real part of a complex one, which we haven't tested and which can change fast with the wavelength. The index doesn't rise from 656 nm to 486, where it is 4.66 and 4.60, so it has no Abbe number.", "Sunlight (AM1.5G) offers 28.8 mA/cm² above the band gap of 1.50 eV, of which a film 500 nm thick on a mirror, with no reflection at its front, absorbs 17.2 by direct transitions. With only the radiative loss of a perfect absorber with that gap, a film's efficiency would be 18.9%. With so indirect a gap a real film also absorbs with a phonon's help, as silicon does, and could be far more efficient.", "The remaining notes are on the crystal's structure and ground state.", "Without a U, the gap in r²SCAN of a compound with moments on an open d shell can be several times too narrow."]}, "run_times": {"this_property": ["HSE06 single point with band energies, 2 runs (12 atoms, 32 k-points, bands at 4 k-points, spin-polarised): 60 to 65 s each on 16 vCPUs (AMD EPYC).", "PBEsol+U single point, 6 runs (12 atoms, 3×3×3 k-mesh, spin-polarised): 8 to 19 s each on 4 vCPUs, summing to 84 s.", "PBEsol+U search for the lowest filling of the orbitals (12 atoms, 3×3×3 k-mesh, spin-polarised, light settings): 2.2 min on 4 vCPUs (Intel Xeon).", "r²SCAN single point with independent-particle optics (12 atoms, 250 k-points, 162 bands, k·p interpolation between the k-points, spin-polarised): 1.9 min on 4 vCPUs (Intel Xeon).", "r²SCAN single point with independent-particle optics (12 atoms, 250 k-points, 1 k-point for the optics, 38 empty bands, spin-polarised): 85 s on 4 vCPUs (AMD EPYC).", "Together these used 61 vCPU-minutes."]}}